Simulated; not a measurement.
{"material": "amorphous Al₅₈Hf₂₅Si₁₇ oxynitride with 19% N", "family": "amorphous high-κ oxides", "design": {"base": "Al", "second": "Hf", "second_percent": 25, "third": "Si", "third_percent": 17, "fourth": null, "fourth_percent": 0, "nitrogen": 19}, "nominal_atomic_percent": {"Al": 22.64, "Hf": 9.76, "N": 11.58, "O": 49.38, "Si": 6.64}, "method": "One cell of this glass, which learned potentials quenched from the melt and DFT then relaxed. One cell's values scatter about the glass's. Springs kept the hot anions from pairing. So fast a quench leaves more disorder than a real glass has, and the composition may really crystallise or unmix. VASP then calculated the cells in r²SCAN+rVV10 at one k-point, without spin. A cell counts as relaxed if no force is over 0.15 eV/Å. A learned potential proposes how the ions follow a strain or a field, and directions in which it slides are pinned. That can leave one cell's modulus a fifth too high. The moduli are Voigt's averages, an upper bound. Neighbours are counted within 1.32 times the cation's usual distance to its three nearest anions, and their means are over the cations. The mean bond length averages each kind of bond's median. The formation energy is from the elements' crystals and molecules, whose runs had their own cutoff and k-meshes, with no correction. The electrons' responses are plain r²SCAN's. The spectrum is of independent electrons on a finer mesh, with the empty bands raised by HSE06's shift. Tauc's line is fitted where α is 30,000 to 200,000 per cm, and no gap is given where it ends well below the cells' lowest transitions. The index is at 633 nm, from ε∞ in a finite field, with that spectrum's dispersion.", "check_against_measurements": {"summary": "Against measurements on dense films and bulk glasses of oxides and oxynitrides, this method's mean error, and its root-mean-square error in a change, were: density 1% low and 5% (45 cases); Young's modulus 18% low and 21% (29 cases); index 1% high and 3% (34 cases); dielectric constant κ 3% low and 37% (76 cases); Tauc gap 13% low and 23% (31 cases, and 1 with no value). Over amorphous materials of all sorts, they were 1% high and 2% for 50 bond lengths, and 1% high and 13% for 53 coordination numbers. No formation energy or thermal conductivity was compared.", "properties": {"density": {"bar": "met", "least_change_taken_as_resolved": "12%"}, "Young's modulus": {"bar": "missed, with an error in a change of 21% (23% among films), against a bar of 11% and 64% for predicting no change", "least_change_taken_as_resolved": "26%"}, "refractive index": {"bar": "missed, with an error in a change of 4.1% among films, against a bar of 3.5% and 19% for predicting no change", "least_change_taken_as_resolved": "7%"}, "dielectric constant κ": {"bar": "missed, with an error in a change of 37% (45% among films), against a bar of 15% and 90% for predicting no change", "least_change_taken_as_resolved": "57%"}, "Tauc gap": {"bar": "missed, with an error in a change of 23%, against a bar of 9% and 39% for predicting no change", "least_change_taken_as_resolved": "26%"}, "mean bond length": {"bar": "missed, with an error in a change of 2.7% among films, against a bar of 2% and 22% for predicting no change", "least_change_taken_as_resolved": "4%"}, "mean coordination number": {"bar": "missed, with an error in a change of 13% (15% among films), against a bar of 10% and 69% for predicting no change", "least_change_taken_as_resolved": "17%"}}}, "atoms_in_the_cell": {"Al": 22, "Hf": 10, "N": 12, "O": 49, "Si": 7}, "density_g_per_cm3": 5.099, "youngs_modulus_gpa": 161.681, "mean_coordination": 4.744, "mean_bond_length_angstrom": 1.891, "formation_energy_ev_per_atom": -2.879, "static_dielectric_constant": 11.327, "refractive_index": 1.888, "tauc_gap_ev": 4.575, "bulk_modulus_gpa": 135.185, "shear_modulus_gpa": 62.153, "electronic_dielectric_constant": 3.47, "hse06_gap_between_levels_at_gamma_ev": 4.313, "failures": [], "structure_from_the_learned_potential": {"cubic_cell_side_angstrom": 10.48, "positions_angstrom": {"Al": [[1.04, 8.224, 5.084], [8.25, 7.64, 2.203], [9.529, 6.271, 10.115], [9.628, 0.26, 9.706], [6.828, 1.866, 10.078], [3.513, 10.179, 0.505], [10.443, 4.569, 6.795], [1.22, 1.387, 0.11], [9.659, 3.46, 9.433], [1.731, 5.369, 0.397], [4.641, 5.824, 0.911], [2.884, 4.798, 3.079], [4.088, 4.413, 8.962], [0.543, 7.402, 7.698], [3.587, 2.982, 4.73], [7.456, 4.774, 0.993], [6.442, 3.922, 5.539], [3.052, 7.651, 9.365], [10.469, 4.059, 1.826], [2.861, 9.998, 7.879], [9.841, 9.854, 6.41], [0.006, 1.677, 2.964]], "Hf": [[0.513, 8.608, 1.403], [4.42, 2.823, 1.143], [5.302, 9.593, 5.497], [8.508, 6.76, 5.585], [7.379, 0.047, 1.911], [3.303, 5.819, 6.229], [3.245, 8.115, 3.257], [5.894, 6.373, 3.749], [5.12, 2.113, 7.482], [5.731, 7.002, 8.107]], "N": [[3.693, 3.149, 2.937], [3.38, 4.601, 0.156], [2.435, 1.842, 5.566], [7.85, 3.362, 9.968], [10.07, 8.02, 6.16], [4.911, 7.3, 10.243], [7.806, 2.836, 4.76], [0.575, 10.147, 0.137], [4.021, 6.262, 2.638], [5.166, 5.44, 5.509], [3.429, 3.442, 7.542], [0.048, 4.702, 10.453]], "O": [[10.343, 1.866, 9.445], [5.192, 8.275, 3.952], [9.111, 0.513, 5.394], [9.154, 9.254, 2.235], [7.422, 6.596, 7.169], [1.115, 8.168, 3.348], [0.518, 2.369, 1.435], [9.066, 4.494, 7.999], [2.976, 1.362, 0.48], [2.581, 7.376, 5.157], [1.406, 5.103, 2.173], [5.801, 5.06, 8.778], [6.706, 0.937, 8.439], [4.794, 8.081, 6.725], [2.731, 9.12, 1.636], [5.743, 4.425, 1.144], [5.257, 9.956, 0.764], [2.021, 8.375, 7.889], [8.769, 1.213, 2.92], [3.659, 6.211, 8.275], [6.785, 3.506, 7.304], [6.733, 0.249, 4.046], [10.313, 3.29, 3.668], [7.825, 5.797, 9.911], [1.179, 9.933, 5.812], [1.838, 7.114, 0.072], [9.639, 7.018, 1.247], [9.667, 5.057, 5.263], [6.221, 1.727, 1.317], [4.353, 0.215, 7.006], [8.082, 0.508, 0.05], [5.168, 2.609, 5.486], [7.05, 9.567, 6.552], [3.402, 9.987, 4.451], [0.657, 3.076, 7.209], [1.124, 5.833, 7.138], [6.641, 8.83, 9.045], [2.597, 4.552, 4.844], [3.512, 9.431, 9.413], [7.108, 8.576, 1.166], [7.049, 6.263, 2.032], [2.058, 1.055, 8.151], [8.721, 4.336, 2.308], [1.184, 0.548, 3.451], [7.478, 5.154, 4.48], [7.775, 7.659, 4.004], [9.959, 7.47, 9.0], [5.142, 2.585, 9.484], [9.033, 10.098, 8.096]], "Si": [[2.072, 0.445, 4.778], [8.812, 4.019, 4.058], [5.896, 8.609, 0.102], [7.407, 4.443, 8.661], [8.028, 1.223, 4.443], [7.348, 9.991, 8.057], [2.105, 2.384, 7.157]]}}, "structure_relaxed_by_dft": {"cubic_cell_side_angstrom": 10.473, "positions_angstrom": {"Al": [[1.029, 8.201, 5.087], [8.241, 7.636, 2.206], [9.531, 6.277, 10.123], [9.624, 0.255, 9.702], [6.82, 1.876, 10.068], [3.504, 10.172, 0.519], [10.439, 4.568, 6.78], [1.23, 1.4, 0.094], [9.657, 3.458, 9.41], [1.733, 5.367, 0.401], [4.641, 5.818, 0.912], [2.872, 4.789, 3.091], [4.113, 4.382, 8.964], [0.548, 7.403, 7.714], [3.587, 2.98, 4.744], [7.456, 4.777, 0.973], [6.437, 3.909, 5.52], [3.061, 7.646, 9.361], [10.464, 4.059, 1.822], [2.871, 10.0, 7.889], [9.818, 9.842, 6.405], [0.009, 1.67, 2.94]], "Hf": [[0.517, 8.607, 1.403], [4.422, 2.825, 1.153], [5.289, 9.587, 5.482], [8.488, 6.744, 5.575], [7.365, 0.041, 1.903], [3.289, 5.799, 6.241], [3.233, 8.101, 3.275], [5.878, 6.358, 3.731], [5.122, 2.104, 7.466], [5.726, 7.001, 8.107]], "N": [[3.706, 3.154, 2.951], [3.381, 4.594, 0.157], [2.436, 1.83, 5.569], [7.845, 3.372, 9.941], [10.051, 8.002, 6.177], [4.904, 7.297, 10.243], [7.793, 2.833, 4.738], [0.594, 10.149, 0.14], [4.01, 6.25, 2.636], [5.162, 5.41, 5.485], [3.427, 3.465, 7.515], [0.056, 4.703, 10.435]], "O": [[10.331, 1.863, 9.436], [5.184, 8.253, 3.953], [9.096, 0.514, 5.392], [9.143, 9.255, 2.214], [7.427, 6.58, 7.18], [1.099, 8.166, 3.351], [0.53, 2.377, 1.421], [9.064, 4.497, 7.978], [2.985, 1.369, 0.489], [2.567, 7.351, 5.151], [1.405, 5.099, 2.172], [5.804, 5.062, 8.761], [6.678, 0.937, 8.444], [4.792, 8.059, 6.703], [2.729, 9.112, 1.65], [5.744, 4.421, 1.132], [5.252, 9.957, 0.784], [2.029, 8.375, 7.89], [8.762, 1.208, 2.905], [3.669, 6.207, 8.275], [6.782, 3.505, 7.288], [6.719, 0.242, 4.038], [10.3, 3.281, 3.648], [7.829, 5.807, 9.895], [1.154, 9.922, 5.805], [1.844, 7.11, 0.079], [9.635, 7.001, 1.271], [9.678, 5.059, 5.242], [6.213, 1.733, 1.303], [4.352, 0.199, 7.01], [8.073, 0.507, 0.046], [5.172, 2.573, 5.483], [7.036, 9.563, 6.547], [3.391, 9.968, 4.457], [0.656, 3.076, 7.208], [1.126, 5.833, 7.147], [6.632, 8.829, 9.046], [2.576, 4.537, 4.851], [3.526, 9.424, 9.42], [7.104, 8.564, 1.164], [7.038, 6.258, 2.023], [2.084, 1.074, 8.173], [8.714, 4.338, 2.29], [1.188, 0.549, 3.437], [7.482, 5.152, 4.473], [7.77, 7.667, 4.001], [9.965, 7.497, 9.028], [5.126, 2.62, 9.463], [9.017, 10.097, 8.09]], "Si": [[2.058, 0.44, 4.778], [8.802, 4.017, 4.042], [5.883, 8.607, 0.109], [7.409, 4.456, 8.635], [8.022, 1.219, 4.428], [7.336, 9.986, 8.054], [2.109, 2.387, 7.151]]}}, "run_times": ["melt and quench on the learned potential PET-MAD-S 1.6 (with VASP's single points, to correct its pressure), 6 runs (97 to 105 atoms): 5,877 to 6,960 s each on 4 vCPUs (AMD EPYC).", "r²SCAN+rVV10 relaxation in VASP, 6 runs (97 to 105 atoms): 225 to 356 s each on 16 vCPUs (AMD EPYC, Intel Xeon).", "r²SCAN response to a field in VASP, 4 runs (100 to 105 atoms): 998 to 1,543 s each on 16 vCPUs (AMD EPYC).", "r²SCAN+rVV10 force constants in VASP, 4 runs (100 to 105 atoms): 427 to 816 s each on 16 vCPUs (AMD EPYC, Intel Xeon).", "r²SCAN+rVV10 elastic constants in VASP, 6 runs (97 to 105 atoms): 566 to 917 s each on 16 vCPUs (AMD EPYC, Intel Xeon).", "HSE06 levels in VASP, 4 runs (100 to 105 atoms): 124 to 165 s each on 16 vCPUs (AMD EPYC, Intel Xeon).", "r²SCAN optical spectrum in VASP, 4 runs (100 to 105 atoms): 384 to 647 s each on 16 vCPUs (AMD EPYC, Intel Xeon)."]}